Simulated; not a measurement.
{"formula": "Ba3In2Ga2", "space_group": "C2/m", "property": "Bader charges", "method": {"name": "r²SCAN, with Bader's analysis of the density", "program": "our DFT code", "known_error": "In our tests on over 100 crystals, our DFT code's and VASP's mean charges of an element differed by 0.01 e in the median, and by about 0.3 e at most, in perchlorates, where our DFT code's match a calculation with all the electrons."}, "notes": ["Sites are numbered by element in the order of the structure's list, and are given only where an element's atoms differ by 0.05 e or more.", "A Bader charge is not an oxidation state: in a salt it's usually smaller, and in an alloy it also counts how the atoms share the space.", "Our own script averages the atoms' charges, and gives any maximum of the density on a bond between two like atoms of a non-metal or metalloid to those atoms.", "Electrons between the atoms, as in an electride, count as an atom's unless the density has a maximum there."], "structure": {"cell": {"a": 13.148, "b": 4.461, "c": 9.397, "beta": 116.37}, "sites": [["Ba", "2a", 0, 0, 0], ["Ba", "4i", 0.1956, 0, 0.6492], ["In", "4i", 0.4873, 0, 0.6693], ["Ga", "4i", 0.297, 0, 0.0622]], "relaxed_in": "r²SCAN", "starting_structure": "a calculated one from the Alexandria database"}, "values": {"mean_charges_e": {"Ba": 1.17, "In": -1.0, "Ga": -0.74}, "charges_of_unlike_sites_e": {"Ba1": 1.22, "Ba2": 1.14}, "mean_basin_volumes_Å3": {"Ba": 32.4, "In": 44.9, "Ga": 30.0}}, "ground_state": {"method": "r²SCAN", "program": "our DFT code", "energy_above_hull_meV_per_atom": 36, "magnetic_order": "none"}, "run_times": {"this_property": ["Our DFT code, r²SCAN single point with Bader charges (7 atoms, 432 k-points): 12 s on 16 vCPUs (AMD EPYC)."]}}